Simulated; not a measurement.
{"formula": "Bi2WO6", "space_group": "Aea2", "property": "core-level shift in X-ray photoemission", "of": {"line": "Bi 4f", "reference": "bismuth, in space group 166"}, "method": {"name": "r²SCAN without spin–orbit coupling, with a core electron taken out of one atom in a supercell of 108 atoms, and the valence electrons relaxed (ΔSCF). Our own script subtracts the reference crystal's result", "program": "VASP 6.6.1, with our DFT code and pydefect 0.10.1 for a charged supercell's images", "known_error": "In our tests on 16 lines of oxides with a gap, 11 shifts were 0.4 to 1.5 eV above the measured ones, by 1.1 on average, and the others, which were Ti's and those of the narrow-gap Bi₂O₂Se, were up to 0.8 below them."}, "notes": ["The hole leaves the supercell charged. The screening part includes a correction of +0.31 eV for its periodic images, with the electrons' permittivity of 5.5 to 5.7 that our DFT code gives in r²SCAN.", "Counted from the valence band's top, as the known error's measurements of such crystals are too, a shift tells as much of that top as of the atom's charge. Counted from the Fermi level, as most spectra are, the line would lie higher by up to that top's real distance from the conduction band. The top is r²SCAN's, whose error differs between kinds of state, so a small shift between two crystals with unlike tops may be the functional's.", "A positive shift is a higher binding energy than the reference's. The initial-state part is from the level's depth in the ground state, and the screening part is positive where the hole is screened less well than in the reference. Satellites, vibrations and surfaces are left out.", "The level's depth is from the crystal's own cell, and the screening part from two runs of the supercell with the same settings, with the hole and without. There the hole's atom is a species of its own, and the others may have softer PAW files.", "The reference was calculated at its measured structure."], "caution": "Some of these results are doubtful; see the notes after them.", "values": {"binding_energy_from_the_valence_band_top_eV": 156.99, "binding_energy_shift_eV": -0.01, "initial_state_part_eV": -1.27, "screening_part_eV": 1.26, "counted_from": "the valence band's top", "reference_counted_from": "the Fermi level"}, "structure": {"cell": {"a": 5.497, "b": 16.555, "c": 5.518}, "sites": [["Bi", "8b", 0.0246, 0.1733, 0], ["W", "4a", 0, 0, 0.4634], ["O", "8b", 0.0776, 0.1071, 0.3889], ["O", "8b", 0.2342, 0.2495, 0.7132], ["O", "8b", 0.2433, 0.4794, 0.1707]], "relaxed_in": "r²SCAN", "starting_structure": "a calculated one from the Materials Project"}, "ground_state": {"method": "r²SCAN", "program": "our DFT code", "energy_above_hull_meV_per_atom": 0, "magnetic_order": "none"}, "notes_on_the_results": {"notes": ["In the supercell of the reference, bismuth, the hole raises the Fermi level by 0.3 eV, so these energies may all be too low by up to that much.", "The remaining notes are on the crystal's structure and ground state.", "Without spin–orbit coupling, a wide gap in r²SCAN of an oxide of Bi is typically within about 10% of the measured edge of absorption."]}, "run_times": {"this_property": ["Our DFT code, r²SCAN DFPT permittivity and Born charges with their ground state (18 atoms, 72 k-points, further k-points of its own for the field's response): 20 s on 16 vCPUs (AMD EPYC).", "pydefect, image-charge correction: 2 s on 4 vCPUs (AMD EPYC).", "Its runs, timed or not, include those on its reference."]}}